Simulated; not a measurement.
{"formula": "La3RhPd", "space_group": "P2_1/c", "property": "relaxed structure and formation energy", "method": {"name": "r²SCAN", "program": "dft", "known_error": "On alloys and other crystals with few anions or none in our tests, it missed measured formation enthalpies by 0.05 eV per atom and volumes by 1.5% on average. Its competing phases and elements may have used any of our builds. Put on one zero, their energies agreed within 0.13 meV per atom in nine of ten, but about one magnetic run in fifty ended in another state."}, "notes": ["A learned potential took the relaxation's first steps, and DFT finished it. No distortion of lower symmetry was looked for, except any that an order of spins or orbitals brings, so the crystal may be unstable against one.", "The hull is built from a list of measured and predicted phases of these elements, in the same method. Most of those were relaxed by a learned potential and then loosely by DFT, which in a few left the potential's cell as it was.", "In our tests the cohesive energies of 22 transition metals missed by 0.4 eV per atom on average, and a compound carries its elements' errors in proportion.", "The states at the Fermi level are averaged over about 0.1 eV.", "A label such as La1 counts that element's sites, in the structure's order.", "The formation energy is relative to double hcp La, fcc Rh and fcc Pd (ferromagnetic in r²SCAN, unlike the real metal; the moments lower that metal by about 10 meV per Pd atom).", "Our list of phases has no other structure of this formula, so none was compared."], "values": {"formation_energy_eV_per_atom": -0.679, "energy_above_hull_meV_per_atom": 28, "cohesive_energy_eV_per_atom": 4.95, "band_gap_eV": 0.0, "states_at_fermi_level_per_eV_per_atom": 0.84, "unenhanced_sommerfeld_coefficient_mJ_per_K2_per_mol_of_atoms": 1.98, "density_g_per_cm3": 7.3, "volume_Å3_per_atom": 28.49, "magnetic_order": "none", "dimensions_of_bonding": 3, "is_polar": false, "nearest_neighbours_Å": {"La–Rh": 2.89, "La–Pd": 2.95}, "neighbours": {"La1": "1 Rh at 2.91 Å, 4 Pd at 2.96 to 3.18 Å and 5 La at 3.66 to 3.88 Å", "La2": "3 Rh (1 at 2.89, 1 at 2.92 and 1 at 3.08 Å), 2 Pd at 3.14 and 3.44 Å and 5 La at 3.66 to 3.76 Å", "La3": "1 Pd at 2.95 Å, 3 Rh (1 at 3.04, 1 at 3.11 and 1 at 3.23 Å) and 6 La at 3.69 to 3.95 Å", "Rh": "7 La at 2.89 to 3.23 Å and 1 Rh at 3.26 Å", "Pd": "7 La at 2.95 to 3.44 Å and 1 Pd at 2.98 Å"}, "lowest_mixture_of_other_formulas": [{"formula": "LaPd", "space_group": "Cmcm", "share_of_atoms": 0.4, "formation_energy_eV_per_atom": -0.844, "structure_is_from": "the Materials Project"}, {"formula": "La7Rh3", "space_group": "P6_3mc", "share_of_atoms": 0.333, "formation_energy_eV_per_atom": -0.572, "structure_is_from": "the Materials Project"}, {"formula": "La5Rh3", "space_group": "P-1", "share_of_atoms": 0.267, "formation_energy_eV_per_atom": -0.67, "structure_is_from": "Alexandria"}], "energy_above_that_mixture_meV_per_atom": 28}, "structure": {"cell": {"a": 9.008, "b": 7.694, "c": 8.524, "beta": 105.3}, "sites": [["La", "4e", 0.0699, 0.0028, 0.2242], ["La", "4e", 0.3084, 0.1514, 0.6189], ["La", "4e", 0.3562, 0.6902, 0.5111], ["Rh", "4e", 0.403, 0.0353, 0.3127], ["Pd", "4e", 0.0491, 0.6852, 0.0206]], "relaxed_in": "r²SCAN", "before_relaxation": {"source": "a calculated one from the Alexandria database", "space_group": "P2_1/c", "cell": {"a": 9.061, "b": 7.697, "c": 8.478, "beta": 105.29}, "sites": [["La", "4e", 0.0679, 0.0031, 0.2228], ["La", "4e", 0.3058, 0.152, 0.6184], ["La", "4e", 0.3574, 0.6884, 0.5059], ["Rh", "4e", 0.4046, 0.0356, 0.3122], ["Pd", "4e", 0.0522, 0.6851, 0.022]]}}, "notes_on_the_results": {"notes": ["The relaxed crystal is itself among the listed phases, one from Alexandria.", "No lower state came from starting with parallel or opposed spins."]}, "run_times": {"relaxation_and_ground_state": ["The learned potential PET-MAD, first guess at the structure, which DFT may not use (20 atoms): 15 s on 4 vCPUs (AMD EPYC).", "r²SCAN single point, 22 runs (20 atoms): from 49 s (60 k-points, light settings) to 6.6 min (60 k-points, spin-polarised, light settings) on 4 vCPUs, summing to 62 min.", "r²SCAN relaxation (20 atoms, 80 k-points, 6 steps): 4.8 min on 4 vCPUs (Intel Xeon Platinum 8488C).", "r²SCAN single point with band energies (20 atoms, 90 k-points, bands at 160 k-points): 3.0 min on 4 vCPUs (AMD EPYC 9R45).", "Together these used 4.6 vCPU-hours."]}}